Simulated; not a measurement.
{"formula": "Tl2AcPuS4", "space_group": "P2/m", "property": "refractive index and optical absorption", "method": {"name": "r²SCAN+rVV10 by independent particles, moved to HSE06's gap, without excitons, local fields, phonons or spin–orbit coupling", "program": "dft", "known_error": "We have no test on magnets, and in our tests on 54 other crystals with direct gaps over 1.2 eV, it missed the refractive index measured below the gap by 3% on average."}, "notes": ["Spin–orbit coupling, which is left out, splits a partly filled f shell, and may change the gap and this spectrum markedly.", "The onsets share the error of HSE06's gap. We have no test on such magnets, and in our tests on four magnetic dioxides of actinides HSE06 missed the measured gap by 0.3 eV on average.", "Coordinates of k are in the reciprocal axes of the conventional cell.", "The remaining notes are on the crystal's structure and ground state.", "A partly filled 5f shell has several states in r²SCAN, and a calculation can end in one that is up to 0.1 eV per atom above the lowest, with another gap and another ranking of the magnetic orders.", "r²SCAN puts the filled 5f levels of plutonium too high and the empty ones too low, so the real gap may be much wider than r²SCAN's.", "With spin–orbit coupling a gap in r²SCAN+rVV10 is usually too narrow, so it needn't be nearer the real one than the gap without.", "r²SCAN+rVV10 can choose the wrong magnetic order, or give one to a crystal that really has none."], "caution": "Some of these results are doubtful; see the notes after them.", "structure": {"cell": {"a": 7.4, "b": 4.255, "c": 7.75, "beta": 108.55}, "sites": [["Tl", "1a", 0, 0, 0], ["Tl", "1e", 0.5, 0.5, 0], ["Ac", "1f", 0, 0.5, 0.5], ["Pu", "1g", 0.5, 0, 0.5], ["S", "2m", 0.2515, 0, 0.7115], ["S", "2n", 0.2789, 0.5, 0.2957]], "relaxed_in": "r²SCAN+rVV10", "starting_structure": "a calculated one from the Alexandria database"}, "values": {"refractive_index_at_long_wavelengths": 2.4, "electronic_permittivity": 5.74, "refractive_index_at_589_nm": 2.52, "refractive_index_at_589_nm_by_polarisation": {"perpendicular to the ab plane": 2.46, "along a": 2.53, "along b": 2.56}, "birefringence_at_long_wavelengths": 0.055, "birefringence_at_589_nm": 0.098, "abbe_number": null, "onset_of_direct_absorption_at_1_per_μm_eV": 2.76, "onset_above_band_gap_eV": 0.44, "onset_of_direct_absorption_at_10_per_μm_eV": 2.96, "direct_absorption_at_589_nm_per_μm": 0, "efficiency_of_an_ideal_solar_cell_0.5_μm_thick_by_direct_absorption_percent": 7.2}, "ground_state": {"method": "r²SCAN+rVV10", "program": "dft", "energy_above_hull_meV_per_atom": 37, "magnetic_order": "ferromagnetic", "kind_of_order_is_decided_in_this_method": false}, "notes_on_the_results": {"notes": ["Every transition is moved up by 1.71 eV, which makes the least direct gap 2.51 eV, as in HSE06. The band gap in HSE06 is 2.32 eV, and without phonons nothing is absorbed between the two.", "The transition across r²SCAN+rVV10's least direct gap, at the zone-boundary point k = (0, 0.5, 0), is forbidden or nearly so: its Kane energy 2|p|²/m is under 0.01 eV. No transition at that point up to 3.0 eV higher has a mean Kane energy of 1 eV.", "Some polarisation reaches 1 per μm at 2.63 eV, and at 2.93 eV all of them do, a spread of 0.30 eV. The first polarisation lies at 20° from a and the last at 54° from c, 74° apart. In between, the strongest absorption falls back to 0.78 per μm, at 2.72 eV.", "Up to 10 eV, the mean ε₂, smoothed by 0.1 eV, has peaks of 1.2 at 3.0 eV and 11 at 6.0 eV.", "The mean index rises by 0.1302 from 656 to 486 nm, for an Abbe number of 11.7, which doesn't count, since the crystal absorbs at or near those wavelengths.", "Sunlight (AM1.5G) offers 8.7 mA/cm² above the band gap of 2.32 eV, of which a film 500 nm thick on a mirror, with no reflection at its front, absorbs 3.9 by direct transitions. With only the radiative loss of a perfect absorber with that gap, a film's efficiency would be 7.2%. That is as uncertain as the absorption near the edge.", "The shift exceeds the gap that it corrects, so the strength of the absorption near the edge is uncertain. Where that absorption is strong, the index is uncertain too, even at long wavelengths. In a magnet one shift for all transitions is crude, and those within an ion's own shell, which colour many such crystals, are missing. With Tl and Pu, spin–orbit coupling could lower the edge by anything from almost nothing to about 1.2 eV, and no value from this spectrum is corrected for that. If p, d or f levels of Tl and Pu form a band edge, spin–orbit coupling mixes them, which can brighten a weak or forbidden transition, though not one that parity forbids, and can shrink the spread between polarisations. r²SCAN+rVV10 misplaces the f levels of Pu, so the transitions from or to them are unreliable.", "The remaining notes are on the crystal's structure and ground state.", "The ground state's moments on plutonium are the spins alone, without the orbital moments that spin–orbit coupling brings. The real moments on plutonium, and their order, may be quite different, or they may vanish.", "The magnetic order is undecided, since the lowest states are too close to rank with confidence."]}, "run_times": {"this_property": ["HSE06 single point with band energies, 2 runs (8 atoms, 45 k-points, bands at 8 k-points, spin-polarised): 10 to 13 min each on 16 vCPUs (Intel Xeon).", "PBEsol+U single point, 2 runs (8 atoms, 12 k-points, spin-polarised): 13 to 21 s each on 4 vCPUs (Intel Xeon).", "PBEsol+U search for the lowest filling of the orbitals (8 atoms, 12 k-points, spin-polarised, light settings): 41 s on 4 vCPUs (Intel Xeon).", "r²SCAN+rVV10 single point with independent-particle optics, 2 runs (8 atoms, 210 k-points, spin-polarised): 98 s (1 k-point for the optics, 38 empty bands) and 3.0 min (66 empty bands, k·p interpolation between the k-points) on 16 vCPUs.", "Together these used 7.6 vCPU-hours."]}}